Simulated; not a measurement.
{"formula": "KH3Se2O6", "space_group": "Pbcn", "property": "relaxed structure and formation energy", "method": {"name": "r²SCAN+rVV10", "program": "dft", "known_error": "On layered crystals in our tests, it missed measured formation enthalpies by 0.08 eV per atom and volumes by 1.9% on average. Its competing phases and elements may have used any of our builds. Put on one zero, their energies agreed within 0.13 meV per atom in nine of ten, but about one magnetic run in fifty ended in another state."}, "notes": ["A learned potential took the relaxation's first steps, and DFT finished it. No distortion of lower symmetry was looked for, except any that an order of spins or orbitals brings, so the crystal may be unstable against one.", "The hull is built from a list of measured and predicted phases of these elements, in the same method. Most of those were relaxed by a learned potential and then loosely by DFT, which in a few left the potential's cell as it was.", "The formation energy leaves out zero-point energy, which matters with so much hydrogen.", "A label such as H1 counts that element's sites, in the structure's order.", "The formation energy is relative to bcc K, H₂ molecules, trigonal Se and O₂ molecules.", "The gap in r²SCAN+rVV10 is typically 20 to 30% too narrow, by our tests."], "values": {"formation_energy_eV_per_atom": -1.132, "energy_above_hull_meV_per_atom": 0, "cohesive_energy_eV_per_atom": 3.67, "band_gap_eV": 5.02, "gap_is_direct": true, "least_direct_gap_eV": 5.02, "density_g_per_cm3": 3.25, "volume_Å3_per_atom": 12.59, "magnetic_order": "none", "dimensions_of_bonding": 2, "is_polar": false, "nearest_neighbours_Å": {"H–O": 1.01, "Se–O": 1.67, "K–O": 2.69}, "neighbours": {"K": "8 O at 2.69 to 2.95 Å", "H1": "2 O at 1.21 Å (175° apart)", "H2": "1 O at 1.01 Å, facing 1 O at 1.58 Å (O–H···O 174°)", "Se": "3 O (1 at 1.67, 1 at 1.73 and 1 at 1.76 Å) [SeO₃ trigonal pyramid]", "O1": "1 H at 1.21 Å, 1 Se at 1.73 Å and 2 K at 2.87 and 2.95 Å", "O2": "1 H at 1.58 Å (bonded to another atom), 1 Se at 1.67 Å and 2 K at 2.69 and 2.77 Å", "O3": "1 H at 1.01 Å and 1 Se at 1.76 Å"}, "shortest_distances_of_other_pairs_Å": {"K–K": 3.82}, "lowest_mixture_of_other_formulas": [{"formula": "H2SeO3", "space_group": "P2_12_12_1", "share_of_atoms": 0.5, "formation_energy_eV_per_atom": -0.918, "structure_is_from": "the Materials Project"}, {"formula": "KHSeO3", "space_group": "P-1", "share_of_atoms": 0.5, "formation_energy_eV_per_atom": -1.332, "structure_is_from": "the Materials Project"}], "energy_above_that_mixture_meV_per_atom": -7}, "measured": ["Measured: density 3.01 g/cm³ (I, 298 K).", "Measured: density 3.08 g/cm³ (I, 298 K, X-ray).", "Measured: formation enthalpy -1329.1 kJ/mol (polycrystal, 298.15 K, solution calorimetry).", "Measured: optical gap 4.9 eV (single crystal, 298 K, approximate value, optical absorption edge).", "Measured: optical gap 4.88 eV (single crystal, 293 K, optical absorption edge)."], "structure": {"cell": {"a": 15.927, "b": 6.075, "c": 6.246}, "sites": [["K", "4c", 0, 0.1815, 0.25], ["H", "4c", 0, 0.62, 0.25], ["H", "8d", 0.1751, 0.0649, 0.5356], ["Se", "8d", 0.1505, 0.3208, 0.7971], ["O", "8d", 0.0638, 0.3894, 0.6443], ["O", "8d", 0.1124, 0.1091, 0.9359], ["O", "8d", 0.2103, 0.1889, 0.5973]], "relaxed_in": "r²SCAN+rVV10", "before_relaxation": {"source": "a calculated one from the Materials Project", "space_group": "Pbcn", "cell": {"a": 16.252, "b": 6.403, "c": 6.478}, "sites": [["K", "4c", 0, 0.1886, 0.25], ["H", "4c", 0, 0.6233, 0.25], ["H", "8d", 0.172, 0.0585, 0.531], ["Se", "8d", 0.1502, 0.308, 0.7908], ["O", "8d", 0.0634, 0.3866, 0.6491], ["O", "8d", 0.1112, 0.1091, 0.9328], ["O", "8d", 0.2069, 0.1785, 0.5914]]}}, "notes_on_the_results": {"notes": ["The strongest bonds, judged by their lengths, form layers, and the shortest contact between those is Se–O at 2.90 Å.", "Another structure of this formula, one from the Materials Project in space group P2_1/c, lies 5 meV per atom below the crystal, which counts as a tie, and has nearly the same volume.", "The relaxed crystal is itself among the listed phases, one from the Materials Project, and the Materials Project or the COD lists a sample in its space group.", "No moments survive from a start with parallel spins.", "The band gap is direct, at Γ."]}, "run_times": {"relaxation_and_ground_state": ["The learned potential PET-MAD, first guess at the structure, which DFT may not use (48 atoms): 16 s on 4 vCPUs (AMD EPYC).", "r²SCAN+rVV10 single point (48 atoms, 18 k-points, spin-polarised): 10 s on 16 vCPUs (AMD EPYC).", "r²SCAN+rVV10 relaxation, 2 runs (48 atoms): 21 s (60 k-points, 2 steps) and 31 s (18 k-points, 10 steps) on 16 vCPUs (Intel Xeon).", "r²SCAN+rVV10 single point with band energies, 2 runs (48 atoms, 18 k-points): 14 s (bands at 4 k-points) and 43 s (bands at 48 k-points) on 16 vCPUs (AMD EPYC).", "Together these used 33 vCPU-minutes."]}}